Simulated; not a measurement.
{"formula": "Ta3MoGa2C2", "space_group": "P3m1", "property": "relaxed structure and formation energy", "method": {"name": "r²SCAN", "program": "dft", "known_error": "On alloys and other crystals with few anions or none in our tests, it missed measured formation enthalpies by 0.05 eV per atom and volumes by 1.5% on average. Its competing phases and elements may have used any of our builds. Put on one zero, their energies agreed within 0.13 meV per atom in nine of ten, but about one magnetic run in fifty ended in another state."}, "notes": ["A learned potential took the relaxation's first steps, and DFT finished it. No distortion of lower symmetry was looked for, except any that an order of spins or orbitals brings, so the crystal may be unstable against one.", "The values with spin–orbit coupling rest on a further run, with no atom moved. All the others leave it out.", "The hull is built from a list of measured and predicted phases of these elements, in the same method. Most of those were relaxed by a learned potential and then loosely by DFT, which in a few left the potential's cell as it was.", "In our tests the cohesive energies of 22 transition metals missed by 0.4 eV per atom on average, and a compound carries its elements' errors in proportion.", "The states at the Fermi level are averaged over about 0.1 eV.", "A label such as Ta1 counts that element's sites, in the structure's order.", "The formation energy is relative to bcc Ta, bcc Mo, α-Ga and graphite.", "Our list of phases has no other structure of this formula, so none was compared."], "values": {"formation_energy_eV_per_atom": -0.464, "energy_above_hull_meV_per_atom": 63, "cohesive_energy_eV_per_atom": 6.76, "band_gap_eV": 0.0, "states_at_fermi_level_per_eV_per_atom": 0.39, "unenhanced_sommerfeld_coefficient_mJ_per_K2_per_mol_of_atoms": 0.91, "density_g_per_cm3": 11.94, "volume_Å3_per_atom": 13.95, "magnetic_order": "none", "formation_energy_with_spin_orbit_eV_per_atom": -0.464, "band_gap_with_spin_orbit_eV": 0.0, "states_at_fermi_level_with_spin_orbit_per_eV_per_atom": 0.38, "dimensions_of_bonding": 3, "is_polar": true, "nearest_neighbours_Å": {"Mo–C": 2.12, "Ta–C": 2.17, "Mo–Ga": 2.73, "Ta–Ga": 2.8}, "neighbours": {"Ta1": "3 C at 2.17 Å, 3 Ga at 2.80 Å, 3 Mo at 2.95 Å and 6 Ta at 3.11 Å", "Ta2 and Ta3": "3 C at 2.18 Å, 3 Ga at 2.80 to 2.81 Å and 9 Ta at 3.04 to 3.11 Å", "Mo": "3 C at 2.12 Å, 3 Ga at 2.73 Å, 3 Ta at 2.95 Å and 6 Mo at 3.11 Å", "Ga1": "3 Mo at 2.73 Å, 3 Ta at 2.81 Å and 6 Ga at 3.11 Å [anticuboctahedron]", "Ga2": "6 Ta at 2.80 Å and 6 Ga at 3.11 Å [anticuboctahedron]", "C1": "6 Ta at 2.18 Å [CTa₆ octahedron]", "C2": "3 Mo at 2.12 Å and 3 Ta at 2.17 Å [CMo₃Ta₃ octahedron, angles 87 to 95°]"}, "lowest_mixture_of_other_formulas": [{"formula": "Ta3GaC2", "space_group": "P6_3/mmc", "share_of_atoms": 0.75, "formation_energy_eV_per_atom": -0.64, "structure_is_by_analogy": true}, {"formula": "MoGa2", "space_group": "Cmcm", "share_of_atoms": 0.15, "formation_energy_eV_per_atom": -0.184, "structure_is_from": "Alexandria"}, {"formula": "Mo3Ga", "space_group": "Pm-3n", "share_of_atoms": 0.1, "formation_energy_eV_per_atom": -0.187, "structure_is_from": "the Materials Project"}], "energy_above_that_mixture_meV_per_atom": 63}, "structure": {"cell": {"a": 3.112, "c": 13.3}, "sites": [["Ta", "1a", 0, 0, 0], ["Ta", "1a", 0, 0, 0.3227], ["Ta", "1b", "1/3", "2/3", 0.5072], ["Mo", "1b", "1/3", "2/3", 0.8236], ["Ga", "1a", 0, 0, 0.6692], ["Ga", "1b", "1/3", "2/3", 0.1615], ["C", "1c", "2/3", "1/3", 0.415], ["C", "1c", "2/3", "1/3", 0.9081]], "relaxed_in": "r²SCAN", "before_relaxation": {"source": "a calculated one from the Open Quantum Materials Database", "space_group": "P3m1", "cell": {"a": 3.13, "c": 13.408}, "sites": [["Ta", "1a", 0, 0, 0], ["Ta", "1a", 0, 0, 0.3222], ["Ta", "1b", "1/3", "2/3", 0.5051], ["Mo", "1b", "1/3", "2/3", 0.8245], ["Ga", "1a", 0, 0, 0.6689], ["Ga", "1b", "1/3", "2/3", 0.1614], ["C", "1c", "2/3", "1/3", 0.4134], ["C", "1c", "2/3", "1/3", 0.9088]]}}, "notes_on_the_results": {"notes": ["Through its 3 C, Ta1 shares edges with 3 Mo, and corners with 6 Ta (Ta–C–Ta 91°) and 3 Mo. Through their 3 C, Ta2 and Ta3 each share edges with 3 Ta, and corners with 9 Ta (Ta–C–Ta 91 to 180°). Through its 3 C, Mo shares edges with 3 Ta, and corners with 3 Ta and 6 Mo (Mo–C–Mo 95°). That count leaves out Ga.", "No lower state came from starting with parallel or opposed spins."]}, "run_times": {"relaxation_and_ground_state": ["The learned potential PET-MAD, first guess at the structure, which DFT may not use (8 atoms): 14 s on 4 vCPUs (AMD EPYC).", "r²SCAN single point, 7 runs: from 8 s (8 atoms, 288 k-points, light settings) to 25 s (16 atoms, 144 k-points, spin-polarised, light settings) on 4 vCPUs, summing to 96 s.", "r²SCAN single point, 2 runs (16 atoms, 144 k-points, spin-polarised, light settings): 13 to 17 s each on 16 vCPUs (AMD EPYC).", "r²SCAN relaxation, 2 runs (8 atoms): 11 s (432 k-points, 6 steps) and 12 s (972 k-points, 5 steps) on 16 vCPUs (AMD EPYC).", "r²SCAN single point with band energies (8 atoms, 441 k-points, bands at 192 k-points): 37 s on 4 vCPUs (Intel Xeon).", "r²SCAN single point with density of states (8 atoms, 225 k-points, 1,800-point k-mesh for the density of states): 18 s on 4 vCPUs (AMD EPYC).", "r²SCAN+SOC single point with density of states (8 atoms, 225 k-points, 1,800-point k-mesh for the density of states): 17 s on 16 vCPUs (AMD EPYC).", "Together these used 30 vCPU-minutes."]}}